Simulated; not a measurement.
{"formula": "ZnInGa6", "space_group": "Pmm2", "property": "electric field gradients and quadrupole couplings", "method": {"name": "r²SCAN", "program": "dft", "known_error": "In our tests on 74 crystals, 83 quadrupole couplings of various elements lay typically 10% from the measured ones, and within 25% four times in five, though small ones can be far off."}, "notes": ["The gradients are for atoms at rest. Vzz is the tensor's principal value of largest size. A coupling is the size of eQVzz/h, for the isotope's tabulated quadrupole moment Q (Stone, IAEA, INDC(NDS)-0833, 2021). A site's number counts its element's sites in the structure's order.", "Spin–orbit coupling is left out, which can move the gradients at and beside In. In our tests it moved some heavy elements' by next to nothing, and Bi's in Bi₂Se₃ by over half."], "caution": "Some of these results are doubtful; see the notes after them.", "structure": {"cell": {"a": 2.753, "b": 8.348, "c": 7.228}, "sites": [["Zn", "1a", 0, 0, 0], ["In", "1d", 0.5, 0.5, 0.3248], ["Ga", "1b", 0, 0.5, 0.9597], ["Ga", "1c", 0.5, 0, 0.3169], ["Ga", "2g", 0, 0.2297, 0.5077], ["Ga", "2h", 0.5, 0.2368, 0.8351]], "relaxed_in": "r²SCAN", "starting_structure": "a calculated one from the Alexandria database"}, "values": {"sites": {"Zn": {"Vzz_1e21_V_per_m2": 0.19, "asymmetry": 0.16, "isotope": "67Zn", "quadrupole_coupling_size_MHz": 0.564, "highest_NQR_line_MHz": 0.168}, "In": {"Vzz_1e21_V_per_m2": -4.52, "asymmetry": 0.16, "isotope": "115In", "quadrupole_coupling_size_MHz": 84.3, "highest_NQR_line_MHz": 14.0}, "Ga1": {"Vzz_1e21_V_per_m2": -2.66, "asymmetry": 0.84, "Vzz_axis": "along b", "isotope": "69Ga", "quadrupole_coupling_size_MHz": 11.0, "highest_NQR_line_MHz": 6.12}, "Ga2": {"Vzz_1e21_V_per_m2": -2.44, "asymmetry": 0.26, "Vzz_axis": "along c", "isotope": "69Ga", "quadrupole_coupling_size_MHz": 10.1, "highest_NQR_line_MHz": 5.1}, "Ga3": {"Vzz_1e21_V_per_m2": -2.13, "asymmetry": 0.71, "Vzz_axis": "at 37° to its shortest bond (to Ga)", "isotope": "69Ga", "quadrupole_coupling_size_MHz": 8.82, "highest_NQR_line_MHz": 4.77}, "Ga4": {"Vzz_1e21_V_per_m2": -2.07, "asymmetry": 0.26, "Vzz_axis": "at 31° to its shortest bond (to Zn)", "isotope": "69Ga", "quadrupole_coupling_size_MHz": 8.57, "highest_NQR_line_MHz": 4.33}}}, "ground_state": {"method": "r²SCAN", "program": "dft", "energy_above_hull_meV_per_atom": 104, "magnetic_order": "none"}, "notes_on_the_results": {"notes": ["At Ga1, a coarser mesh of k-points changes the gradient by 5%.", "By Löwdin's projections, Ga1's p orbital along the axis of Vzz holds 0.64 electrons, and the two across it 0.61 each on average; Ga2's p orbital along the axis of Vzz holds 0.84 electrons, and the two across it 0.66 each on average; Ga3's p orbital along the axis of Vzz holds 0.63 electrons, and the two across it 0.62 each on average. These counts move charge from anions to cations, so they compare only between sites with like neighbours, and to about 0.03 electron. In our tests an imbalance of under 0.2 electron followed the gradient poorly.", "At Zn and In, a coarser mesh of k-points may change the gradient by up to a quarter, or by 0.04 × 10²¹ V/m² where it is small.", "Where the asymmetry is near 1, Vzz's sign and axis say little."]}, "run_times": {"this_property": ["r²SCAN single point with electric field gradients, 2 runs (8 atoms): 33 s (1,176 k-points) and 41 s (2,352 k-points) on 16 vCPUs (Intel Xeon).", "r²SCAN single point (8 atoms, 520 k-points): 85 s on 4 vCPUs (Intel Xeon).", "Together these used 25 vCPU-minutes."]}}